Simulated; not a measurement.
{"formula": "LiTi(CO3)(PO4)", "space_group": "P2_1", "property": "refractive index and optical absorption", "method": {"name": "r²SCAN by independent particles, moved to HSE06's gap, without excitons, local fields, phonons or spin–orbit coupling", "program": "dft", "known_error": "In our tests on 54 crystals with direct gaps over 1.2 eV, it missed the refractive index measured below the gap by 3% on average, while Abbe numbers were about a quarter too high, and absorption near the edge was often only half the measured."}, "notes": ["The onsets share the error of HSE06's gap. In our tests on 35 oxides of early transition metals to which it gave over 4 eV, HSE06's gap was always wider than the measured one, mostly an edge of absorption, by 1.0 eV on average.", "Coordinates of k are in the reciprocal axes of the conventional cell.", "The remaining notes are on the crystal's structure and ground state.", "In a wide-gap oxide of Ti, V, Nb, Ta, Mo or W, the gap in r²SCAN is typically 0 to 15% below the measured edge of absorption, by our tests."], "values": {"refractive_index_at_long_wavelengths": 1.68, "electronic_permittivity": 2.82, "refractive_index_at_589_nm": 1.71, "refractive_index_at_589_nm_by_polarisation": {"at 6° from a": 1.69, "along b": 1.7, "nearly perpendicular to the ab plane": 1.74}, "birefringence_at_long_wavelengths": 0.047, "birefringence_at_589_nm": 0.051, "abbe_number": 28, "onset_of_direct_absorption_at_1_per_μm_eV": 4.82, "onset_above_band_gap_eV": 0.1, "onset_of_direct_absorption_at_10_per_μm_eV": 4.98, "direct_absorption_at_589_nm_per_μm": 0, "efficiency_of_an_ideal_solar_cell_0.5_μm_thick_by_direct_absorption_percent": 0.0}, "structure": {"cell": {"a": 5.649, "b": 6.268, "c": 8.445, "beta": 93.9}, "sites": [["Li", "2a", 0.254, 0, 0.3379], ["Ti", "2a", 0.2085, 0.3928, 0.8375], ["C", "2a", 0.2567, 0.346, 0.5544], ["P", "2a", 0.2643, 0.8941, 0.9589], ["O", "2a", 0.0528, 0.3789, 0.6166], ["O", "2a", 0.13, 0.8991, 0.1113], ["O", "2a", 0.1974, 0.6969, 0.8593], ["O", "2a", 0.1968, 0.0899, 0.8582], ["O", "2a", 0.2851, 0.2829, 0.4205], ["O", "2a", 0.4306, 0.3818, 0.6651], ["O", "2a", 0.4687, 0.3938, 0.9935]], "relaxed_in": "r²SCAN", "starting_structure": "a calculated one from the Materials Project"}, "ground_state": {"method": "r²SCAN", "program": "dft", "energy_above_hull_meV_per_atom": 46, "magnetic_order": "none"}, "notes_on_the_results": {"notes": ["Every transition is moved up by 1.35 eV, which makes the least direct gap 4.82 eV, as in HSE06. The band gap in HSE06 is 4.72 eV, and without phonons nothing is absorbed between the two.", "The transition across r²SCAN's least direct gap, at a point near k = (0.33, 0.4, −0.11), is weak: its Kane energy 2|p|²/m is 0.07 eV, as a mean over polarisations. That is summed over the 2 transitions within about 0.03 eV of the lowest. The first transition at that point whose mean Kane energy is 1 eV or more lies 2.10 eV higher.", "Up to 12 eV, the mean ε₂, smoothed by 0.1 eV, has peaks of 3.4 at 5.7 eV, 3.4 at 6.9 eV, 1.6 at 8.3 eV and 2.9 at 9.6 eV."]}, "run_times": {"this_property": ["HSE06 single point with band energies (22 atoms, 24 k-points, bands at 8 k-points): 61 s on 16 vCPUs (Intel Xeon).", "r²SCAN single point with independent-particle optics (22 atoms, 60 k-points, 141 bands, k·p interpolation between the k-points): 71 s on 4 vCPUs (Intel Xeon).", "r²SCAN single point with independent-particle optics (22 atoms, 60 k-points, 1 k-point for the optics, 45 empty bands): 42 s on 4 vCPUs (Intel Xeon).", "Together these used 24 vCPU-minutes."]}}